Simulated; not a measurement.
{"material": "amorphous Fe₇₁B₂₁Ta₈", "nominal_atomic_percent": {"B": 21.0, "Fe": 71.0, "Ta": 8.0}, "how_its_cells_were_made": "The learned potential PET-OMat-S 1.0 cooled 4 melts of about 100 atoms (starting temperature 2400 to 3900 K) at 66 to 110 K/ps, with its pressure corrected to DFT's, to 45% of their starting temperature, and then to 300 K in a few ps. VASP, in r²SCAN at one k-point, with collinear spin from a ferromagnetic start, then relaxed each glass's atoms and volume at 0 K. So fast a quench leaves more disorder than a real glass has, and the composition may really crystallise or unmix.", "cell": "Number 4 of 4. One cell's values scatter about the glass's.", "atoms_in_the_cell": {"B": 22, "Fe": 73, "Ta": 8}, "structure": {"method": "A learned potential's quench, relaxed in r²SCAN by VASP.", "cubic_cell_side_angstrom": 10.407, "positions_angstrom": {"B": [[0.84, 7.14, 3.64], [1.98, 8.91, 7.7], [5.63, 9.49, 2.39], [5.06, 0.96, 9.75], [9.21, 1.06, 8.16], [7.28, 5.65, 3.75], [5.62, 4.37, 9.86], [3.85, 0.7, 6.74], [2.46, 3.76, 8.05], [1.75, 1.09, 9.44], [8.74, 2.75, 0.55], [6.46, 2.58, 2.81], [6.02, 8.18, 8.56], [8.21, 4.47, 4.93], [2.5, 2.49, 1.67], [9.11, 5.28, 8.76], [10.03, 4.02, 8.01], [1.55, 1.13, 4.76], [1.38, 1.41, 0.81], [5.09, 10.26, 5.74], [3.92, 6.13, 1.0], [0.7, 2.25, 5.71]], "Fe": [[0.33, 9.99, 8.41], [6.06, 2.46, 8.72], [7.53, 9.42, 1.71], [4.74, 8.82, 4.2], [7.52, 6.62, 1.91], [3.4, 9.16, 6.26], [10.11, 1.4, 10.09], [7.37, 6.33, 5.71], [9.72, 0.39, 6.1], [5.48, 10.3, 7.89], [3.52, 0.62, 4.55], [4.27, 2.43, 2.93], [8.47, 2.99, 8.86], [6.18, 3.99, 4.52], [3.29, 7.96, 0.31], [5.63, 0.9, 1.44], [10.09, 1.58, 3.88], [1.78, 0.41, 6.73], [1.96, 3.18, 10.09], [2.84, 4.47, 2.01], [7.62, 4.92, 10.31], [1.64, 5.46, 4.51], [0.47, 5.45, 2.41], [9.39, 5.46, 6.6], [3.52, 1.88, 8.44], [3.37, 0.85, 0.57], [2.85, 2.59, 6.13], [4.3, 2.96, 0.25], [5.37, 2.06, 6.07], [1.85, 5.93, 0.48], [9.55, 9.07, 10.35], [3.55, 9.52, 2.26], [5.53, 6.49, 10.01], [4.63, 3.89, 7.68], [9.26, 2.87, 6.44], [1.02, 4.18, 6.42], [10.11, 3.89, 4.4], [7.79, 2.15, 4.66], [9.58, 7.32, 8.24], [7.44, 1.37, 7.15], [1.04, 5.48, 8.56], [10.16, 4.13, 10.28], [9.46, 8.07, 2.7], [9.38, 6.23, 4.23], [8.11, 1.41, 2.13], [7.11, 10.03, 5.62], [5.25, 5.72, 6.39], [6.01, 0.59, 3.77], [7.28, 6.45, 8.16], [7.19, 8.15, 3.85], [8.68, 10.12, 3.87], [6.64, 2.87, 0.63], [2.95, 5.33, 6.82], [3.06, 6.81, 2.83], [5.32, 7.6, 1.84], [1.46, 9.83, 0.25], [0.26, 2.83, 1.81], [5.76, 8.14, 6.38], [1.91, 0.79, 2.72], [3.22, 9.96, 8.89], [1.19, 8.06, 1.71], [5.35, 9.28, 10.29], [0.73, 2.28, 7.99], [10.11, 0.04, 1.86], [7.09, 3.94, 6.81], [1.31, 7.83, 9.33], [3.85, 4.48, 4.58], [5.39, 6.48, 4.1], [9.1, 8.29, 5.64], [7.46, 7.9, 10.22], [1.91, 3.03, 3.82], [3.59, 5.08, 9.52], [3.39, 7.03, 5.24]], "Ta": [[8.36, 4.02, 2.5], [5.53, 4.81, 2.04], [9.71, 6.57, 0.3], [1.14, 9.32, 4.24], [1.06, 7.32, 6.39], [8.07, 9.23, 7.85], [3.79, 7.43, 8.08], [7.56, 0.62, 9.96]]}}, "density": {"method": "The volume that VASP's r²SCAN gave after the learned potential's quench.", "known_error": "Against 31 measured amorphous metals it was 3% high on average, and its root-mean-square error in a change was 9%.", "g_per_cm3": 8.49}}